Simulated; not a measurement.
{"formula": "CaSeO4", "space_group": "I4_1/amd", "property": "band gap", "method": {"name": "HSE06, without phonons or spin–orbit coupling, but for the values that name the coupling", "program": "dft", "known_error": "In our tests on crystals other than halides to which it gave 4 to 6 eV, HSE06 missed 14 measured band gaps by 0.4 eV on average, nearly always too narrow, and 28 edges of absorption by as much, either way."}, "values": {"band_gap_eV": 5.84, "gap_type": "direct", "valence_top_at": "Γ", "conduction_bottom_at": "Γ", "least_direct_gap_eV": 5.84, "band_gap_with_spin_orbit_eV": 5.85}, "structure": {"origin_choice": 2, "cell": {"a": 7.219, "c": 6.324}, "sites": [["Ca", "4a", 0, 0.75, 0.125], ["Se", "4b", 0, 0.25, 0.375], ["O", "16h", 0, 0.072, 0.2129]], "relaxed_in": "r²SCAN", "starting_structure": "a calculated one from the Open Quantum Materials Database"}, "ground_state": {"method": "r²SCAN", "program": "dft", "energy_above_hull_meV_per_atom": 0, "band_gap_eV": 4.5, "magnetic_order": "none"}, "notes_on_the_results": {"notes": ["The gap with spin–orbit coupling is HSE06's, plus the 0.01 eV that the coupling adds to the gap in r²SCAN on this structure."]}, "run_times": {"this_property": ["HSE06 single point with band energies (12 atoms, 3×3×3 k-mesh, bands at 4 k-points): 11 s on 16 vCPUs (AMD EPYC).", "r²SCAN+SOC single point with band energies (12 atoms, 4×4×4 k-mesh, with a search for the band edges over many further k-points): 7 s on 16 vCPUs (AMD EPYC).", "Together these used 4.8 vCPU-minutes.", "Of these, the runs added for a study of the band edges with spin–orbit coupling (methods run: r²SCAN+SOC) used 1.9 vCPU-minutes.", "A calculation may also rest on runs that weren't added for it."]}}